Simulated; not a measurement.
{"formula": "SnSe", "space_group": "Cmcm", "property": "effective masses", "method": {"name": "r²SCAN+rVV10 without spin–orbit coupling or phonons, as the bare bands' conductivity masses, averaged over each edge's carriers at 300 K", "program": "The DFT code and BoltzTraP2 26.3.1"}, "notes": ["The layers lie in the ac plane.", "A carrier's mass is the harmonic mean over directions.", "The distance to the next band is the least at one k-point, among the states within 0.1 eV of the edge.", "Spin–orbit coupling on its heavy atoms can change the masses markedly.", "Coordinates of k are in the reciprocal axes of the conventional cell.", "The remaining notes are on the crystal's structure and ground state.", "A crystal with this formula and space group has been made, but this one began from another, predicted structure, and needn't have the same arrangement of atoms."], "caution": "Some of these results are doubtful; see the notes after them.", "values": {"electron_mass_mₑ": 0.4, "electron_masses_by_direction_mₑ": {"along b": 0.31, "along a": 0.31, "along c": 1.0}, "electron_mass_within_layers_mₑ": 0.48, "electron_density_of_states_mass_mₑ": 0.73, "effective_density_of_conduction_states_at_300_K_per_cm3": 1.6e+19, "conduction_bottom_at": "near k = (0.37, 0, 0)", "distance_to_the_next_conduction_band_eV": 1.94, "hole_mass_mₑ": 0.61, "hole_masses_by_direction_mₑ": {"along b": 0.3, "along a": 1.2, "along c": 1.2}, "hole_mass_within_layers_mₑ": 1.2, "hole_density_of_states_mass_mₑ": 1.1, "effective_density_of_valence_states_at_300_K_per_cm3": 3e+19, "valence_top_at": "near k = (0.1, 1, 0)", "distance_to_the_next_valence_band_eV": 1.14}, "measured": ["Measured on SnSe (orthorhombic, distorted NaCl, Pnma): hole mass 0.15 m_e.", "Measured on SnSe (orthorhombic Pnma layered): hole mass 0.16 m_e (single crystal, along c, 20 K, ARPES).", "Measured on SnSe (orthorhombic Pnma (layered, black-phosphorus-like)): hole mass 0.2 m_e (Shubnikov-de Haas oscillations).", "Measured on SnSe (orthorhombic layered, Pnma): hole mass 0.24 m_e (along c, 77 K, ARPES).", "Measured on SnSe (orthorhombic, Pnma): hole mass 0.15 m_e (density-of-states).", "Measured on SnSe (orthorhombic Pnma (low-temperature phase)): hole mass 0.13 m_e (single crystal, along c, 20 K, ARPES)."], "structure": {"cell": {"a": 3.854, "b": 11.49, "c": 6.038}, "sites": [["Sn", "4c", 0, 0.1563, 0.25], ["Se", "4c", 0, 0.8217, 0.25]], "relaxed_in": "r²SCAN+rVV10", "starting_structure": "a calculated one from the Materials Project"}, "ground_state": {"method": "r²SCAN+rVV10", "program": "dft", "energy_above_hull_meV_per_atom": 128, "magnetic_order": "none"}, "notes_on_the_results": {"notes": ["The gap of these bands, 0.39 eV, is well under HSE06's with spin–orbit coupling, 0.76, so their edges may be other states than the real ones, or have other shapes.", "The remaining notes are on the crystal's structure and ground state.", "The crystal lies 128 meV per atom above another structure of this formula, one from the Materials Project in space group Pnma.", "In r²SCAN+rVV10, a gap as narrow as this crystal's is often half the real one, or less."], "on_the_method": {"known_error": "These bands' gap is far from HSE06's, which our tests don't cover, and a light band's mass can then be off by a factor of two or more."}}, "run_times": {"this_property": ["r²SCAN+rVV10 single point with band energies, 4 runs (4 atoms, 162 k-points): from 7 s (bands at 1 k-point) to 12 s (bands at 242 k-points) on 4 vCPUs, summing to 39 s.", "r²SCAN+rVV10 single point with band energies, 3 runs (4 atoms, 162 k-points): from 6 s (bands at 282 k-points) to 7 s (bands at 320 k-points) on 16 vCPUs, summing to 19 s.", "BoltzTraP2, band interpolation and Boltzmann transport (4 atoms, 3 bands, 809 irreducible k-points): 37 s on 4 vCPUs (AMD EPYC).", "Together these used 10 vCPU-minutes."]}}